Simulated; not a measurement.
{"formula": "LuNiSi3", "space_group": "Cmmm", "property": "sound speeds, the Debye temperature, and rough estimates of the thermal conductivity", "method": {"name": "Christoffel's equation for sound, starting from the crystal as relaxed in PBE", "program": "dft", "run_in": "PBE", "by_quantity": ["Debye temperature, longitudinal speed of sound, transverse speed of sound: PBE, from the elastic constants"], "in_general": "The elastic constants, from strained cells in the ground state's own method, give the speeds and the Debye temperature. Cahill's model gives the conductivity of a glass, and Slack's formula a rough one for the crystal, with no scattering calculated and the anharmonicity guessed from Poisson's ratio. In our test on 51 measured crystals, with r²SCAN's elastic constants, Slack's was typically off by a factor of 2.6, either way. The ground state's own program gives the stresses. Our own scripts fit the elastic constants to them, and apply the published formulas."}, "caution": "Some of these results are doubtful; see the notes after them.", "structure": {"cell": {"a": 3.9, "b": 20.892, "c": 3.901}, "sites": [["Lu", "4i", 0, 0.1694, 0], ["Ni", "4j", 0, 0.3887, 0.5], ["Si", "4i", 0, 0.4436, 0], ["Si", "4j", 0, 0.0565, 0.5], ["Si", "4j", 0, 0.2819, 0.5]], "relaxed_in": "PBE", "starting_structure": "a calculated one, made by putting other elements into a structure from the Materials Project or the Crystallography Open Database and relaxing it with the learned potential PET-OMat"}, "values": {"longitudinal_sound_speed_of_a_polycrystal_in_km/s": 5.95, "shear_sound_speed_of_a_polycrystal_in_km/s": 3.54, "Debye_mean_of_the_sound_speeds_in_km/s": 3.91, "highest_sound_speed_in_any_direction_in_km/s": 6.71, "lowest_sound_speed_in_any_direction_in_km/s": 3.33, "acoustic_impedance_of_a_polycrystal_in_MRayl": 39.6, "Debye_temperature_from_the_elastic_constants_in_K": 463, "least_lattice_thermal_conductivity_at_300_K_by_Cahill's_model_in_W/(m_K)": 1.0, "lattice_thermal_conductivity_at_300_K_by_Slack's_formula_in_W/(m_K)": null}, "notes_on_the_results": {"notes": ["Sound, from the elastic constants by the DFT code's PBE: in a polycrystal 5.95 km/s lengthwise and 3.54 in shear, from a bulk modulus of 125 GPa, a shear modulus of 83.2 GPa and a density of 6.64 g/cm³. Its acoustic impedance is 39.6 MRayl.", "The three waves' speeds in km/s are 5.91, 3.68 and 3.33 along a; 6.71, 3.68 and 3.38 along b; 5.61, 3.38 and 3.33 along c. Over all directions they range from 3.33 to 6.71.", "Debye temperature: 463 K, from a mean speed of 3.91 km/s, which is over the single crystal's directions and weights the slowest waves most.", "Cahill's model gives 1.00 W/(m K) at 300 K for the conductivity that its lattice would have as a glass, which is roughly the least that it could have.", "In PBE it is a metal, whose electrons carry and scatter heat, so Slack's estimate is left out.", "A strain moves atoms by up to 0.07 Å, so a constant may depend on the strain's size."]}, "run_times": {"this_calculation": ["PBE relaxation in a fixed cell for the elastic constants, 7 runs (10 atoms, 17×17×17 k-mesh): from 2.4 min (3 steps) to 9.9 min (8 steps) on 16 vCPUs, summing to 37 min.", "PBE single point for the elastic constants (10 atoms, 17×17×17 k-mesh): 37 s on 16 vCPUs (Intel Xeon).", "Together these used 10 vCPU-hours."]}}